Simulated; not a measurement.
{"formula": "CaPtAuAl2", "space_group": "P4/nmm", "property": "plasma frequency and Fermi velocity", "method": {"name": "r²SCAN", "program": "The DFT code and BoltzTraP2 26.3.1", "known_error": "In our tests on 28 metals, its plasma frequencies missed the measured ones by 13% in the median and were mostly too high, most of all in the magnets Fe and FeSn, at 1.7 and 2.6 times the measured."}, "notes": ["BoltzTraP2 interpolated the bands from 660 irreducible k-points. The sums over the Fermi surface are at 300 K, without spin–orbit coupling. The plasma frequency is Drude's, unscreened. All electrons are taken to have one mean free path λ, which isn't calculated. Correlations that make electrons heavier are left out."], "structure": {"origin_choice": 2, "cell": {"a": 4.362, "c": 10.232}, "sites": [["Ca", "2c", 0.25, 0.25, 0.2517], ["Pt", "2c", 0.25, 0.25, 0.6259], ["Au", "2a", 0.75, 0.25, 0], ["Al", "2b", 0.75, 0.25, 0.5], ["Al", "2c", 0.25, 0.25, 0.8647]], "relaxed_in": "r²SCAN", "starting_structure": "a calculated one from the Open Quantum Materials Database"}, "values": {"plasma_frequency_eV": 5.13, "rms_fermi_velocity_1e5_m_per_s": 6.07, "resistivity_times_mean_free_path_1e-16_ohm_m2": 12.2, "lowest_plasma_frequency_eV": 3.99, "highest_plasma_frequency_eV": 5.61, "resistivity_times_mean_free_path_along_best_axis_1e-16_ohm_m2": 10.1, "resistivity_times_mean_free_path_along_worst_axis_1e-16_ohm_m2": 20.4}, "ground_state": {"method": "r²SCAN", "program": "dft", "energy_above_hull_meV_per_atom": 38, "magnetic_order": "none"}, "notes_on_the_results": {"notes": ["The plasma frequency is 5.61 eV in the ab plane and 3.99 along c, with a root mean square of 5.13. On their own k-mesh, these sums have 0.53 states per eV and atom at the Fermi level.", "The resistivity times λ is 10.1 × 10⁻¹⁶ Ω m² in the ab plane and 20.4 along c, with a harmonic mean of 12.2."]}, "run_times": {"this_property": ["r²SCAN single point with band energies (10 atoms, 256 k-points, bands at 50 k-points): 19 s on 4 vCPUs (AMD EPYC).", "r²SCAN single point with band energies, 6 runs (10 atoms, 256 k-points): from 10 s (bands at 115 k-points) to 19 s (bands at 660 k-points) on 16 vCPUs (AMD EPYC), summing to 82 s.", "BoltzTraP2, band interpolation and Boltzmann transport, 4 runs (10 atoms, 8 bands): from 8 s (115 irreducible k-points) to 9 s (50 irreducible k-points) on 4 vCPUs (AMD EPYC), summing to 33 s.", "Together these used 25 vCPU-minutes."]}}